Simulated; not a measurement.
{"formula": "Mn2Zn", "space_group": "I4/mmm", "property": "Bader charges", "method": {"name": "r²SCAN, with Bader's analysis of the density", "program": "our DFT code", "known_error": "In our tests on over 100 crystals, our DFT code's and VASP's mean charges of an element differed by 0.01 e in the median, and by about 0.3 e at most, in perchlorates, where our DFT code's match a calculation with all the electrons."}, "notes": ["A Bader charge is not an oxidation state: in a salt it's usually smaller, and in an alloy it also counts how the atoms share the space.", "Our own script averages the atoms' charges, and gives any maximum of the density on a bond between two like atoms of a non-metal or metalloid to those atoms.", "Electrons between the atoms, as in an electride, count as an atom's unless the density has a maximum there.", "The remaining notes are on the crystal's structure and ground state.", "r²SCAN can give a metal moments that are too large, or that the real one lacks, and can choose the wrong order.", "r²SCAN's large moments on Mn made several metals' volumes over 5% too large in our tests."], "structure": {"cell": {"a": 3.108, "c": 8.862}, "sites": [["Mn", "4e", 0, 0, 0.3323], ["Zn", "2a", 0, 0, 0]], "relaxed_in": "r²SCAN", "starting_structure": "a calculated one from the Alexandria database"}, "values": {"mean_charges_e": {"Mn": 0.23, "Zn": -0.45}, "mean_basin_volumes_Å3": {"Mn": 13.7, "Zn": 15.4}}, "ground_state": {"method": "r²SCAN", "program": "our DFT code", "energy_above_hull_meV_per_atom": 0, "magnetic_order": "antiferromagnetic"}, "run_times": {"this_property": ["Our DFT code, r²SCAN single point with Bader charges (6 atoms, 968 k-points, spin-polarised): 41 s on 4 vCPUs (Intel Xeon)."]}}